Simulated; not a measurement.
{"formula": "Ag3TeSe3Br", "space_group": "R3m", "property": "relaxed structure and formation energy", "method": {"name": "r²SCAN+rVV10", "program": "dft"}, "notes": ["The values with spin–orbit coupling rest on a further run, with no atom moved. All the others leave it out.", "The hull is built from a list of measured and predicted phases of these elements, in the same method. Most of those were relaxed by a learned potential and then loosely by DFT, which in a few left the potential's cell as it was.", "In our tests the cohesive energies of 22 transition metals missed by 0.4 eV per atom on average, and a compound carries its elements' errors in proportion.", "Our list of phases has no other structure of this formula, so none was compared.", "r²SCAN+rVV10 puts Cu's and Ag's filled d levels too high, so such a compound's gap is typically 0.6 to 1.1 eV too narrow, and can close."], "structure": {"cell": {"a": 8.096, "c": 11.774}, "sites": [["Ag", "9b", 0.1328, 0.8672, 0], ["Te", "3a", 0, 0, 0.6666], ["Se", "9b", 0.1552, 0.8448, 0.7772], ["Br", "3a", 0, 0, 0.3228]], "relaxed_in": "r²SCAN+rVV10", "before_relaxation": {"source": "a calculated one, made by putting other elements into a structure from the Materials Project or the Crystallography Open Database and relaxing it with the learned potential PET-OMat", "space_group": "R3m", "cell": {"a": 8.361, "c": 11.697}, "sites": [["Ag", "9b", 0.1423, 0.8577, 0], ["Te", "3a", 0, 0, 0.6604], ["Se", "9b", 0.1566, 0.8434, 0.767], ["Br", "3a", 0, 0, 0.3087]]}}, "values": {"formation_energy_eV_per_atom": -0.146, "energy_above_hull_meV_per_atom": 28, "cohesive_energy_eV_per_atom": 2.85, "band_gap_eV": 1.06, "gap_is_direct": false, "least_direct_gap_eV": 1.34, "density_g_per_cm3": 5.73, "volume_Å3_per_atom": 27.84, "magnetic_order": "none", "formation_energy_with_spin_orbit_eV_per_atom": -0.141, "band_gap_with_spin_orbit_eV": 1.02, "least_direct_gap_with_spin_orbit_eV": 1.23, "dimensions_of_bonding": 3, "is_polar": true, "nearest_neighbours_Å": {"Te–Se": 2.54, "Ag–Se": 2.6, "Ag–Br": 2.81}, "neighbours": {"Ag": "3 Se (2 at 2.60 and 1 at 2.64 Å), 1 Br at 2.81 Å and 2 Ag at 3.23 Å [AgSe₃Br, with angles of 81, 105, 113 and 122°]", "Te": "3 Se at 2.54 Å [TeSe₃ trigonal pyramid]", "Se": "1 Te at 2.54 Å and 3 Ag (2 at 2.60 and 1 at 2.64 Å)", "Br": "3 Ag at 2.81 Å"}, "lowest_mixture_of_other_formulas": [{"formula": "AgTeSeBr", "space_group": "P2_1/c", "share_of_atoms": 0.5, "formation_energy_eV_per_atom": -0.242, "structure_is_by_analogy": true}, {"formula": "AgSe2", "space_group": "Pa-3", "share_of_atoms": 0.25, "formation_energy_eV_per_atom": -0.088, "structure_is_by_analogy": true}, {"formula": "Ag2Se", "space_group": "P2_12_12_1", "share_of_atoms": 0.25, "formation_energy_eV_per_atom": -0.125, "structure_is_from": "the Materials Project"}], "energy_above_that_mixture_meV_per_atom": 28}, "notes_on_the_results": {"notes": ["DFT reaches this structure both by itself and after a learned potential has taken the relaxation's first steps. No distortion of lower symmetry was looked for, except any that an order of spins or orbitals brings, so the crystal may be unstable against one.", "Through its 3 Se and 1 Br, Ag shares corners with 8 Ag (Ag–Se/Br–Ag 77 to 125°) and 3 Te. Through its 3 Se, Te shares corners with 9 Ag.", "The formation energy is relative to fcc Ag, trigonal Te, trigonal Se and solid Br₂.", "No moments survive from a start with parallel spins.", "The band gap is indirect, from the zone-boundary point k = (0, 0, 1.5) to Γ. The least direct gap lies at Γ. Here k is in the reciprocal axes of the conventional cell."], "on_the_method": {"known_error": "On compounds with a large volume per atom in our tests, it missed measured formation enthalpies by 0.06 eV per atom and volumes by 1.7% on average. Its competing phases and elements may have used any of our builds. Put on one zero, their energies agreed within 0.13 meV per atom in nine of ten, but about one magnetic run in fifty ended in another state."}}, "run_times": {"relaxation_and_ground_state": ["The learned potential PET-MAD, first guess at the structure, which DFT may not use (8 atoms): 10 s on 4 vCPUs (AMD EPYC).", "r²SCAN+rVV10 single point, 4 runs (8 atoms): from 6 s (32 k-points) to 22 s (175 k-points) on 4 vCPUs, summing to 47 s.", "r²SCAN+rVV10 relaxation, 2 runs (8 atoms): 19 s (32 k-points, 6 steps) and 26 s (108 k-points, 7 steps) on 4 vCPUs.", "r²SCAN+rVV10 single point with band energies, 2 runs (8 atoms, 50 k-points): 12 s (bands at 36 k-points) and 18 s (bands at 13 k-points) on 4 vCPUs.", "r²SCAN+rVV10+SOC single point with band energies (8 atoms, 32 k-points, bands at 9 k-points): 10 s on 16 vCPUs (AMD EPYC).", "Together these used 11 vCPU-minutes."]}}